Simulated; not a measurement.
{"formula": "NaLiNb2Se4", "space_group": "P-3m1", "property": "relaxed structure and formation energy", "method": {"name": "r²SCAN", "program": "dft", "known_error": "On compounds other than oxides and halides in our tests, it missed measured formation enthalpies by 0.06 eV per atom and volumes by 1.6% on average. Its competing phases and elements may have used any of our builds. Put on one zero, their energies agreed within 0.13 meV per atom in nine of ten, but about one magnetic run in fifty ended in another state."}, "notes": ["A learned potential took the relaxation's first steps, and DFT finished it. No distortion of lower symmetry was looked for, except any that an order of spins or orbitals brings, so the crystal may be unstable against one.", "The hull is built from a list of measured and predicted phases of these elements, in the same method. Most of those were relaxed by a learned potential and then loosely by DFT, which in a few left the potential's cell as it was.", "In our tests the cohesive energies of 22 transition metals missed by 0.4 eV per atom on average, and a compound carries its elements' errors in proportion.", "A label such as Se1 counts that element's sites, in the structure's order.", "The formation energy is relative to bcc Na, bcc Li, bcc Nb and trigonal Se.", "Our list of phases has no other structure of this formula, so none was compared."], "caution": "Some of these results are doubtful; see the notes after them.", "values": {"formation_energy_eV_per_atom": -1.218, "energy_above_hull_meV_per_atom": 1, "cohesive_energy_eV_per_atom": 4.42, "band_gap_eV": 0.69, "gap_is_direct": false, "least_direct_gap_eV": 1.36, "density_g_per_cm3": 5.71, "volume_Å3_per_atom": 19.32, "magnetic_order": "none", "dimensions_of_bonding": 3, "is_polar": false, "nearest_neighbours_Å": {"Nb–Se": 2.63, "Li–Se": 2.68, "Na–Se": 2.92}, "neighbours": {"Na": "6 Se at 2.92 Å", "Li": "6 Se at 2.68 Å [LiSe₆ octahedron, angles 83 to 97°]", "Nb": "6 Se at 2.63 Å, 1 Li at 3.37 Å and 6 Nb at 3.55 Å [NbSe₆ trigonal prism]", "Se1": "3 Nb at 2.63 Å and 3 Na at 2.92 Å", "Se2": "3 Nb at 2.63 Å and 3 Li at 2.68 Å"}, "shortest_distances_of_other_pairs_Å": {"Na–Na": 3.55, "Li–Li": 3.55, "Na–Nb": 3.72}, "lowest_mixture_of_other_formulas": [{"formula": "LiNbSe2", "space_group": "P6_3/mmc", "share_of_atoms": 0.5, "formation_energy_eV_per_atom": -1.243, "structure_is_from": "the Materials Project"}, {"formula": "NaNbSe2", "space_group": "P6_3/mmc", "share_of_atoms": 0.5, "formation_energy_eV_per_atom": -1.195, "structure_is_from": "the Materials Project"}], "energy_above_that_mixture_meV_per_atom": 1}, "structure": {"cell": {"a": 3.545, "c": 14.196}, "sites": [["Na", "1a", 0, 0, 0], ["Li", "1b", 0, 0, 0.5], ["Nb", "2c", 0, 0, 0.2623], ["Se", "2d", "1/3", "2/3", 0.1463], ["Se", "2d", "1/3", "2/3", 0.3785]], "relaxed_in": "r²SCAN", "before_relaxation": {"source": "a calculated one from the Open Quantum Materials Database", "space_group": "P-3m1", "cell": {"a": 3.552, "c": 14.208}, "sites": [["Na", "1a", 0, 0, 0], ["Li", "1b", 0, 0, 0.5], ["Nb", "2c", 0, 0, 0.2634], ["Se", "2d", "1/3", "2/3", 0.1466], ["Se", "2d", "1/3", "2/3", 0.3806]]}}, "notes_on_the_results": {"notes": ["With a gap as narrow as this crystal's, r²SCAN can put the wrong valley lowest, as it does in Ge.", "Through its 6 Se, Na shares faces with 2 Nb, edges with 6 Na, and corners with 12 Nb. Through its 6 Se, Li shares faces with 2 Nb, edges with 6 Li, and corners with 12 Nb. Through its 6 Se, Nb shares faces with 1 Na and 1 Li, edges with 6 Nb, and corners with 6 Na and 6 Li.", "The relaxed crystal is itself among the listed phases, one from OQMD.", "No moments survive from a start with parallel spins.", "The band gap is indirect, from Γ to a point near k = (0.17, 0.17, 0). The least direct gap lies at H. Here k is in the reciprocal axes of the conventional cell.", "At its size, the gap in r²SCAN is typically 20 to 40% too narrow, by our tests, and can be under half the real one."]}, "run_times": {"relaxation_and_ground_state": ["The learned potential PET-MAD, first guess at the structure, which DFT may not use (8 atoms): 12 s on 4 vCPUs (Intel Xeon).", "r²SCAN single point, 3 runs (8 atoms): from 9 s (288 k-points) to 10 s (98 k-points, spin-polarised) on 4 vCPUs (AMD EPYC), summing to 28 s.", "r²SCAN relaxation (8 atoms, 144 k-points, 5 steps): 12 s on 4 vCPUs (AMD EPYC).", "r²SCAN single point with band energies, 2 runs (8 atoms, 225 k-points): 12 s (bands at 50 k-points) and 15 s (bands at 112 k-points) on 4 vCPUs (AMD EPYC).", "Together these used 5.3 vCPU-minutes."]}}